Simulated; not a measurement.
{"film": "amorphous In–Zn oxide (In:Zn = 1:2)", "defect": "two H in an oxygen vacancy", "method": "Plane-wave PAW DFT in our DFT code, at the one k-point (¼, ¼, ¼) and at the film's own fixed lattice. r²SCAN found the structures, with the middle of a smooth cutoff at 330 eV in the searches and then at 540 eV. HSE06, DD-PBE0 and HISS are single points at those structures, at 510 eV. DD-PBE0 has 1/ε∞ = 0.249 of exact exchange, by the film's calculated ε∞, and HISS is a double range-separated hybrid. An even number of electrons was relaxed without spin, and then tested for a lower magnetic state in r²SCAN, but in the hybrids only at saddles with a narrow gap. \"HSE06, relaxed\" is no single point, but has each structure converged again in HSE06. At each charge DFT relaxed starting structures about the site, and for a full shell that stayed there a learned potential proposed more. The lowest form at the site was taken, which needn't be the lowest in the cell. Where hops were searched, it then settled, step by step, into any lower minimum that it reaches with its electrons kept, either over less than 0.2 eV or, if that minimum is no hop away, by a way no higher than its lowest hop. Values are for the settled form unless they say otherwise. At charge 0 only forms with both H on metals were searched, and others may lie lower. At +2, which was searched less widely, the pair is H₂, or one H on metal with a hydroxyl near it. A formation energy has the Fermi level at the conduction edge, counts O from ½O₂ and H from ½H₂ at rest, and has Kumagai and Oba's correction for a charge's images. A level (q/q′) is the Fermi level at which those charges tie. Levels are counted from the same method's conduction edge in the perfect cell, with its atoms at rest, so a negative one is in the gap and a positive one in the band. A hop moves an O or H by over 1.5 Å to another site, or changes what an H is bonded to. It keeps any trapped electrons at every minimum and saddle on its way, and in r²SCAN has a barrier back of at least 0.15 eV. Its barrier is r²SCAN's highest saddle over the start, with no zero-point energy or correction for images. Where it has several, those within 0.1 eV of that one were tested too, and some lower ones, as where its prefactor is large. Its rate adds the waiting time over any of them that lengthens the wait by a quarter or more in some method. An untested one may still be the slowest. A rate is along that one way, and counts no time in any minimum but the start. A hop's end may fall further. A single hop may be undone, so these aren't the activation energies of diffusion. Rates are from harmonic transition-state theory with quantum modes and no thermal expansion, times Skodje and Truhlar's tunnelling factor for a parabolic barrier. A prefactor is one saddle's rate divided by exp(−barrier/kT), so it includes the zero-point energy, which the barrier leaves out. Every method's rate has r²SCAN's prefactor, in which any other mode within 15 cm⁻¹ of zero counts as 15. A site that has no such form, as one that traps nothing, has no value. A hop is a site's lowest of its sort in r²SCAN, even where the defect would sooner ionise. A site has no value where none of that sort was converged, and may have none where its search suggests a lower one, so those that have one needn't be typical. Nor has it one in a method in which the hop is shallow, with a filled level at its start or a counted saddle over the conduction edge or within 0.3 eV of it. Two sites of a cell that give the same values, as where they lead to one form, count once. Each quantity is over the sites that have it in all the methods shown, and a method that lacks over a fifth of its sites isn't shown. Sites are grouped by the metals about the vacant site, the hydroxyl's O or the hydride, and for a level about the O that was taken out.", "film's_making": "The film is modelled by 7 cubic, periodic and stoichiometric cells of 156 atoms, with no surface and no hydrogen of their own. A learned potential cooled each from a melt, at 10 K/ps from 1,900 to 700 K, at no pressure. 1 more of this film's cells was dropped for beginning to crystallise. r²SCAN relaxed the cells to zero pressure, though a cube keeps a shear stress of about 1 GPa, and aged them: it put a vacancy (neutral, and +2) or a proton at each O, or a hydride beside each metal atom, relaxed, undid that and relaxed again, and kept any form that was over 0.04 eV lower with no O–O or metal–metal bond. A wider search can still find lower ones. A sputtered or ALD film isn't made so, and its structure may differ.", "known_errors": {"levels": "At 34 sites r²SCAN's search was repeated with twice the effort and another seed. Of their 60 forms, 49 kept their energy within 0.05 eV. Seven came out lower, by up to 0.4 eV (about 30% of r²SCAN's gap), and four higher, by up to 0.75. Forms in five compositions were relaxed again in cells eight times as large, in r²SCAN at the lower cutoff and with no new search. Some bare vacancies then gave their electrons to the band, and fell by 0.4 to 1.5 eV (30% of r²SCAN's gap or more), so the small cell can hold forms that a film wouldn't. They were all three neutral ones whose filled level lay within 0.3 eV of the conduction edge, three of 13 from there to 0.7, and seven of nine at +1 within 0.6, but none of 13 deeper forms. With electrons kept at the defect, 39 levels moved by 0.05 eV (root mean square; 4% of that gap), and 81 formation energies by 0.06, but 20 others, in which more than five atoms move over 0.5 Å, by 0.18 (15%). At the same structures, 16 r²SCAN levels differed in VASP by 0.04 eV, and 40 formation energies by 0.07 (root mean squares; 3 and 5% of the gap). From each method's conduction edge, 29 levels lay on average 0.57 eV higher in r²SCAN than in the RPA with G₀W₀'s edge, and 0.40 higher in HSE06 (19 and 14% of G₀W₀'s gap). DD-PBE0's and HISS's differed from the RPA's by 2 and 5% of it (root mean squares), though their gaps are 17% wider.", "hops": "At 34 sites r²SCAN's search was repeated with twice the effort and another seed. Of their 50 lowest barriers, 37 stayed within 0.05 eV. The rest moved by a median of 24%, and three several-fold, mostly as the defect began in another form. At the full cutoff and with opposite finite differences, 12 hops' r²SCAN prefactors moved by 0.08 of a decade (root mean square; 20%), but the harmonic approximation itself wasn't tested. Converged again in cells eight times as large, in r²SCAN at the lower cutoff, 61 barriers moved by 0.10 eV (root mean square; 12% of their mean), and most where the defect rearranges the film widely. Nine more had saddles whose filled level lay over r²SCAN's conduction edge or within 0.3 eV of it, and at least four of those ionised. Even with their electrons kept at the defect, the nine fell by 25% on average (17% in HSE06 at those structures), and two by over 75%. At the same structures, 31 r²SCAN barriers differed in VASP by 0.05 eV (root mean square; 6%). Against the RPA at the same structures, 36 barriers of defects with H were on average 12% lower in r²SCAN, and 7 to 8% in HSE06 and DD-PBE0, while HISS's scattered by 12%. For 24 of bare vacancies, the root mean square difference was 5% in HSE06 and DD-PBE0, 10% in r²SCAN and 14% in HISS."}, "lab_check": {"levels": "We found no measured thermodynamic level or formation energy of this defect in an amorphous film, so those and their trends with composition are unchecked. HSE06's gap of amorphous InGaZnO₄ is 21% under measured ones, and DD-PBE0's and HISS's are 8 to 9% over.", "hops": "We found no measured barrier or rate that is known to be this defect's, so these values are unchecked. Models of films' anneals and transistors' drift that were built on like calculations have missed their tests against measurements."}, "density_g/cm³": 6.17, "sites": "7 in 7 cells, each chosen at random, apart from its cell's others", "of_which_are_in_a_lower_form_of_their_cell,_to_which_the_defect_led,_and_needn't_be_typical": 2, "the level (+2/0) from the conduction edge, in eV": {"sites": 7}, "the level (+2/0) from the conduction edge once each charge has made the most downhill of its lowest few hops, if any, in eV": {"sites": 7}, "the formation energy at charge +2, in eV": {"sites": 7}, "the formation energy at charge 0, in eV": {"sites": 7}, "the energy of filling the same site's vacancy from H₂, from charge 0 to 0, for each H and with electrons at the conduction edge, in eV": {"sites": 5}, "the energy of filling the same site's vacancy from H₂, from charge +2 to 0, for each H and with electrons at the conduction edge, in eV": {"sites": 5}, "the barrier of the lowest hop found at charge 0 (H moves among the metals), in eV": {"sites": 6}, "log10 of the rate per second of the lowest hop found at charge 0 (H moves among the metals), at 100 °C": {"sites": 6}, "log10 of the rate per second of the lowest hop found at charge 0 (H moves among the metals), at 250 °C": {"sites": 6}, "log10 of the rate per second of the lowest hop found at charge 0 (H moves among the metals), at 400 °C": {"sites": 6}, "the barrier of the lowest hop found at charge 0 (from two H on metals to one H on metal and a hydroxyl), in eV": {"sites": 5, "note": "In r²SCAN the hop is shallow at 2 of them, where a larger cell would probably lower its barrier."}, "log10 of the rate per second of the lowest hop found at charge 0 (from two H on metals to one H on metal and a hydroxyl), at 100 °C": {"sites": 5}, "log10 of the rate per second of the lowest hop found at charge 0 (from two H on metals to one H on metal and a hydroxyl), at 250 °C": {"sites": 5}, "log10 of the rate per second of the lowest hop found at charge 0 (from two H on metals to one H on metal and a hydroxyl), at 400 °C": {"sites": 5}}